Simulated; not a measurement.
{"formula": "HfTaFe2", "space_group": "P4/mmm", "property": "electric field gradients and quadrupole couplings", "method": {"name": "r²SCAN", "program": "dft", "known_error": "In our tests on 74 crystals, none a known magnet or with a U, 83 quadrupole couplings lay typically 10% from the measured ones, but small ones can be far off, and in four salts with nearly degenerate d orbitals Fe's Mössbauer splittings were mostly 1.6 to 3 times too large."}, "notes": ["The gradients are for atoms at rest. Vzz is the tensor's principal value of largest size. A coupling is the size of eQVzz/h, for the isotope's tabulated quadrupole moment Q (Stone, IAEA, INDC(NDS)-0833, 2021).", "Spin–orbit coupling is left out, which can move the gradients at and beside Hf and Ta. In our tests it moved some heavy elements' by next to nothing, and Bi's in Bi₂Se₃ by over half.", "The gradients are those of the magnetic state, whose order, uneven filling of the orbitals or slight distortion can give a site a gradient or an asymmetry that the structure's symmetry forbids. Where it makes a site's atoms differ, the largest is given. An NQR line leaves out the hyperfine field of that order, which would split it.", "The remaining notes are on the crystal's structure and ground state.", "r²SCAN puts the magnetic metals Cr, Fe and Co too low in energy beside many of their compounds, so one that has been made can seem unstable, most of all where that element is among its competing phases.", "r²SCAN can give a metal moments that are too large, or that the real one lacks, and can choose the wrong order."], "caution": "Some of these results are doubtful; see the notes after them.", "values": {"sites": {"Hf": {"Vzz_1e21_V_per_m2": -6.97, "asymmetry": 0.82, "Vzz_axis": "along c", "isotope": "177Hf", "quadrupole_coupling_size_MHz": 568, "highest_NQR_line_MHz": 113}, "Ta": {"Vzz_1e21_V_per_m2": -4.23, "asymmetry": 0.26, "isotope": "181Ta", "quadrupole_coupling_size_MHz": 324, "highest_NQR_line_MHz": 69.0}, "Fe": {"Vzz_1e21_V_per_m2": -0.44, "asymmetry": 0.61}}}, "structure": {"cell": {"a": 3.08, "c": 6.284}, "sites": [["Hf", "1a", 0, 0, 0], ["Ta", "1b", 0, 0, 0.5], ["Fe", "2h", 0.5, 0.5, 0.2638]], "relaxed_in": "r²SCAN", "starting_structure": "a calculated one from the Alexandria database"}, "ground_state": {"method": "r²SCAN", "program": "dft", "energy_above_hull_meV_per_atom": 103, "magnetic_order": "antiferromagnetic"}, "notes_on_the_results": {"notes": ["At Ta and Fe, a coarser mesh of k-points may change the gradient by up to a quarter, or by 0.04 × 10²¹ V/m² where it is small.", "Where the asymmetry is near 1, Vzz's sign and axis say little.", "The remaining notes are on the crystal's structure and ground state.", "In its magnetic order, a distortion strains the crystal by up to 1.1%, which is averaged out in the structure that is given."]}, "run_times": {"this_property": ["r²SCAN single point with electric field gradients, 2 runs (8 atoms, spin-polarised): 77 s (1,620 k-points) and 2.0 min (3,432 k-points) on 16 vCPUs (AMD EPYC)."]}}